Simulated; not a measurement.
{"formula": "RbCrVS3", "space_group": "P2_1/m", "property": "orbital make-up of the electronic states", "method": {"name": "r²SCAN, with Löwdin's projections of the states", "program": "our DFT code", "known_error": "In our tests on 61 crystals, our DFT code and VASP agreed within 0.05 eV on a centre and 1 point on a share nine times in ten, but another choice of orbitals often changes a share by 10 to 60% of itself, and typically moves a centre by 0.1 eV, or by 0.3 for an early metal's d and 0.7 for a metal's p."}, "notes": ["Our DFT code projects the states on free atoms' orbitals, made orthogonal by Löwdin's method, and our own script averages over energy, so counts and shares are approximate.", "A shell's centre is the mean energy of the middle 80% of its filled states, over all its element's atoms, and its marks are the means around their 10% and 90% points. Its count includes its share of the bonds, so a formally empty shell has one too.", "Energies are from the valence-band top, and states are counted down to −17 eV. A shell may have gaps between its marks, so its centre is a mean and needn't be a level. Weight in a distant band can pull a mark far out, and the centre too.", "The shares of the highest filled and the lowest empty state are means over any states that are degenerate with them. Those within 0.3 eV can differ, since a flatter band nearby can outweigh that state.", "The rest of the states lies in shells that aren't named, such as most elements' outer s, or in no orbital, as between the atoms. Most metals' empty p shells aren't projected on, so their neighbours' counts and shares take in part of that weight.", "These states are calculated without spin–orbit coupling, which would split Rb 4p.", "The remaining notes are on the crystal's structure and ground state.", "A non-collinear magnetic order, of which none was calculated, may be lower.", "r²SCAN can choose the wrong magnetic order, or give one to a crystal that really has none."], "caution": "The crystal's structure or ground state is in some doubt; see the notes after the results.", "structure": {"cell": {"a": 8.368, "b": 3.566, "c": 9.468, "beta": 112.5}, "sites": [["Rb", "2e", 0.0018, 0.25, 0.2584], ["Cr", "2e", 0.5622, 0.25, 0.3971], ["V", "2e", 0.5002, 0.25, 0.8636], ["S", "2e", 0.2579, 0.25, 0.6273], ["S", "2e", 0.3219, 0.25, 0.0048], ["S", "2e", 0.6475, 0.25, 0.675]], "relaxed_in": "r²SCAN", "starting_structure": "a calculated one from the Alexandria database"}, "values": {"filled_shells": {"Rb 4p": {"electrons_per_atom": 6.0, "centre_eV": -11.84, "lower_mark_eV": -12.4, "upper_mark_eV": -11.6}, "Cr 3d": {"electrons_per_atom": 4.9, "centre_eV": -2.12, "lower_mark_eV": -5.2, "upper_mark_eV": -0.6}, "V 3d": {"electrons_per_atom": 3.8, "centre_eV": -2.42, "lower_mark_eV": -5.8, "upper_mark_eV": -0.6}, "S 3p": {"electrons_per_atom": 4.8, "centre_eV": -3.8, "lower_mark_eV": -5.4, "upper_mark_eV": -1.8}}, "shares_within_0.3_eV_of_the_valence_band_top_percent": {"Cr 3d": 35, "V 3d": 35, "S 3p": 24, "the rest": 6}, "shares_within_0.3_eV_of_the_conduction_band_bottom_percent": {"V 3d": 76, "S 3p": 16, "Cr 3d": 3, "the rest": 4}, "shares_of_the_highest_filled_state_percent": {"Cr 3d": 46, "S 3p": 26, "V 3d": 20, "the rest": 8}, "shares_of_the_lowest_empty_state_percent": {"V 3d": 82, "S 3p": 11, "Cr 3d": 3, "the rest": 4}}, "ground_state": {"method": "r²SCAN", "program": "our DFT code", "energy_above_hull_meV_per_atom": 41, "magnetic_order": "antiferromagnetic"}, "notes_on_the_results": {"notes": ["The highest energy at which Rb 4p holds most of the states is −11.48 eV, and the next band begins 5.50 eV above that.", "The remaining notes are on the crystal's structure and ground state.", "Against the structure on which the magnetic orders were first compared, the lowest one's relaxation strains the crystal by up to 2.1% and shifts atoms by up to 0.08 Å.", "Calculated moments can open a gap as narrow as this crystal's in one that is really a metal, as r²SCAN's do in TaSe₂, though a real gap may also be wider."]}, "run_times": {"this_property": ["Our DFT code, r²SCAN single point with density of states (24 atoms, 72 k-points, 384-point k-mesh for the density of states, spin-polarised): 4.3 min on 16 vCPUs (Intel Xeon)."]}}